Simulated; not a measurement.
{"formula": "K2CuUCl8", "space_group": "P2/m", "property": "effective masses", "method": {"name": "r²SCAN+U without spin–orbit coupling or phonons, as the bare bands' conductivity masses, averaged over each edge's carriers at 300 K", "program": "The DFT code and BoltzTraP2 26.3.1"}, "notes": ["A carrier's mass is the harmonic mean over directions.", "The distance to the next band is the least at one k-point, among the states within 0.1 eV of the edge.", "A density-of-states mass is that of one band with both spins which would hold as many carriers.", "The moments are held in their order, which a real crystal may have lost at 300 K. Another order, even of nearly the same energy, can halve or double a heavy mass.", "Values are capped at 50 mₑ. A heavier mass is only rough, and the interpolation's noise can make it far too light.", "These masses can depend strongly on the U, and with the same U two codes differed by a quarter in one of our tests. Real carriers in such a crystal may hop as small polarons, which are left out.", "In reality an actinide's 5f bands are much changed by spin–orbit coupling and by correlation, which are left out, so the figures for any edge that is made of them are only a rough guide.", "Coordinates of k are in the reciprocal axes of the conventional cell.", "The remaining notes are on the crystal's structure and ground state.", "r²SCAN binds monovalent Cu in halides too weakly against divalent Cu and the metal, by 0.3 to 0.5 eV for each Cu atom in our tests against measurement. So it makes the real CuCl, CuBr and CuI unstable, and halides with less Cu too stable.", "The ground state's moments on uranium are the spins alone, without the orbital moments that spin–orbit coupling brings. The real moments on uranium, and their order, may be quite different, or they may vanish.", "The ground state's two gaps alone don't show whether spin–orbit coupling has inverted the bands.", "In our tests on UO₂, CeO₂ and CeF₃, the gap in r²SCAN+U was about 1 to 3 eV too narrow (against the measured gaps in Chen and Kaltsoyannis, J. Phys. Chem. C 126, 11426, 2022; Lukens et al., Chemical Science, 2023; and Itoh et al., Journal of Luminescence, 2009).", "r²SCAN+U can choose the wrong magnetic order, or give one to a crystal that really has none."], "caution": "Some of these results are doubtful; see the notes after them.", "structure": {"cell": {"a": 6.448, "b": 9.509, "c": 6.425, "beta": 97.61}, "sites": [["K", "2i", 0, 0.2289, 0], ["Cu", "1g", 0.5, 0, 0.5], ["U", "1h", 0.5, 0.5, 0.5], ["Cl", "2m", 0.2223, 0, 0.2831], ["Cl", "2n", 0.148, 0.5, 0.2615], ["Cl", "4o", 0.3707, 0.3034, 0.7197]], "relaxed_in": "r²SCAN+U (U = 1 eV on uranium)", "starting_structure": "a calculated one from the Alexandria database"}, "values": {"electron_mass_mₑ": 3.5, "electron_masses_by_direction_mₑ": {"along b": 1.2, "at 17° from [10−1]": "over 50", "at 17° from [101]": "over 50"}, "electron_density_of_states_mass_mₑ": 5.0, "effective_density_of_conduction_states_at_300_K_per_cm3": 2.8e+20, "conduction_bottom_at": "zone-boundary point k = (0.5, 0, 0)", "distance_to_the_next_conduction_band_of_its_spin_eV": 0.24, "distance_to_the_conduction_bottom_of_the_other_spin_eV": 0.93, "hole_mass_mₑ": 5.5, "hole_masses_by_direction_mₑ": {"along b": 2.0, "at 17° from the normal to the bc plane": 30, "at 17° from c": "over 50"}, "hole_density_of_states_mass_mₑ": 4.6, "effective_density_of_valence_states_at_300_K_per_cm3": 2.5e+20, "valence_top_at": "zone-boundary point k = (0, 0, 0.5)", "distance_to_the_next_valence_band_of_its_spin_eV": 0.13, "distance_to_the_valence_top_of_the_other_spin_eV": 0.27}, "ground_state": {"method": "r²SCAN+U", "program": "dft", "energy_above_hull_meV_per_atom": 76, "magnetic_order": "ferromagnetic", "kind_of_order_is_decided_in_this_method": false}, "notes_on_the_results": {"notes": ["Electrons, whose edge lies at the zone-boundary point k = (0.5, 0, 0): 1.19 mₑ along b, 78 at 17° from [10−1] and 92 at 17° from [101], with a harmonic mean of 3.47. Their density-of-states mass, that of one band with both spins which would hold as many carriers as all their valleys do, is 5.00 mₑ. At the edge's own wavevector, the next band of its spin lies 0.34 eV higher. Among the states within 0.1 eV of the edge, that vertical distance falls to about 0.24 eV. The other spin's edge lies about 0.93 eV higher.", "Holes, whose edge lies at the zone-boundary point k = (0, 0, 0.5): 1.99 mₑ along b, 30.1 at 17° from the normal to the bc plane and 85 at 17° from c, with a harmonic mean of 5.49. Their density-of-states mass, that of one band with both spins which would hold as many carriers as all their valleys do, is 4.61 mₑ. At the edge's own wavevector, the next band of its spin lies 0.32 eV lower. Among the states within 0.1 eV of the edge, that vertical distance falls to about 0.13 eV. The other spin's edge lies about 0.27 eV lower.", "HSE06 puts the valence top at zone-boundary point k = (0, 0.5, 0.5), so the holes' masses may differ from these.", "The gap of these bands, 0.19 eV, is well under HSE06's, 1.18, so their edges may be other states than the real ones, or have other shapes.", "The remaining notes are on the crystal's structure and ground state.", "The magnetic order is undecided, since the lowest states are too close to rank with confidence."], "on_the_method": {"known_error": "We have no test on magnets or on bands as narrow as its electrons' and holes', whose masses depend strongly on the functional and the U, and whose real carriers often hop as small polarons."}}, "run_times": {"this_property": ["r²SCAN+U single point with band energies, 5 runs (12 atoms, 120 k-points, spin-polarised): from 53 s (bands at 50 k-points) to 1.7 min (bands at 290 k-points) on 16 vCPUs (Intel Xeon), summing to 7.3 min.", "BoltzTraP2, band interpolation and Boltzmann transport (12 atoms, 10 bands, 551 irreducible k-points): 5 s on 4 vCPUs (AMD EPYC).", "Together these used 2.0 vCPU-hours."]}}